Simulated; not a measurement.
{"formula": "Tl2AgScF6", "space_group": "Fm-3m", "property": "orbital make-up of the electronic states", "method": {"name": "r²SCAN, with Löwdin's projections of the states", "program": "our DFT code", "known_error": "In our tests on 61 crystals, our DFT code and VASP agreed within 0.05 eV on a centre and 1 point on a share nine times in ten, but another choice of orbitals often changes a share by 10 to 60% of itself, and typically moves a centre by 0.1 eV, or by 0.3 for an early metal's d and 0.7 for a metal's p."}, "notes": ["Our DFT code projects the states on free atoms' orbitals, made orthogonal by Löwdin's method, and our own script averages over energy, so counts and shares are approximate.", "A shell's centre is the mean energy of the middle 80% of its filled states, over all its element's atoms, and its marks are the means around their 10% and 90% points. Its count includes its share of the bonds, so a formally empty shell has one too.", "What a shell has below the lowest energy that is counted, as in the 2s bands of N, O and F, is left out, so its count can be short.", "Energies are from the valence-band top, and states are counted down to −12 eV, or −17 for Tl 6s. A shell may have gaps between its marks, so its centre is a mean and needn't be a level. Weight in a distant band can pull a mark far out, and the centre too.", "The shares of the highest filled and the lowest empty state are means over any states that are degenerate with them. Those within 0.3 eV can differ, since a flatter band nearby can outweigh that state.", "The rest of the states lies in shells that aren't named, such as most elements' outer s, or in no orbital, as between the atoms. Most metals' empty p shells aren't projected on, so their neighbours' counts and shares take in part of that weight.", "The d shell of Sc is wide enough to take in part of the neighbours' states, so its weight in the filled states can be too high.", "These states are calculated without spin–orbit coupling, which would split Tl 6p.", "The remaining notes are on the crystal's structure and ground state.", "The crystal lies 7 meV per atom above another structure of this formula, one from OQMD in space group I4/m.", "r²SCAN puts Cu's and Ag's filled d levels too high, so such a compound's gap is typically 1 to 2 eV too narrow, and can close.", "With spin–orbit coupling a gap in r²SCAN is usually too narrow, so it needn't be nearer the real one than the gap without."], "structure": {"cell": {"a": 8.803}, "sites": [["Tl", "8c", 0.25, 0.25, 0.25], ["Ag", "4a", 0, 0, 0], ["Sc", "4b", 0.5, 0.5, 0.5], ["F", "24e", 0.2718, 0, 0]], "relaxed_in": "r²SCAN", "starting_structure": "a calculated one from the Alexandria database"}, "values": {"filled_shells": {"Tl 6s": {"electrons_per_atom": 1.9, "centre_eV": -3.58, "lower_mark_eV": -5.5, "upper_mark_eV": -2.1}, "Tl 6p": {"electrons_per_atom": 0.4, "centre_eV": -4.29, "lower_mark_eV": -5.3, "upper_mark_eV": -3.2}, "Ag 4d": {"electrons_per_atom": 9.9, "centre_eV": -0.7, "lower_mark_eV": -2.6, "upper_mark_eV": -0.1}, "Sc 3d": {"electrons_per_atom": 1.0, "centre_eV": -4.77, "lower_mark_eV": -5.5, "upper_mark_eV": -3.0}, "F 2p": {"electrons_per_atom": 5.6, "centre_eV": -3.93, "lower_mark_eV": -5.1, "upper_mark_eV": -2.8}}, "shares_within_0.3_eV_of_the_valence_band_top_percent": {"Ag 4d": 83, "F 2p": 14, "Sc 3d": 1, "the rest": 2}, "shares_within_0.3_eV_of_the_conduction_band_bottom_percent": {"Tl 6p": 68, "Sc 3d": 6, "F 2p": 4, "the rest": 21}, "shares_of_the_highest_filled_state_percent": {"Ag 4d": 80, "F 2p": 18, "the rest": 1}, "shares_of_the_lowest_empty_state_percent": {"Tl 6p": 69, "Sc 3d": 6, "F 2p": 3, "the rest": 22}}, "ground_state": {"method": "r²SCAN", "program": "our DFT code", "energy_above_hull_meV_per_atom": 7, "magnetic_order": "none"}, "run_times": {"this_property": ["Our DFT code, r²SCAN single point with density of states (10 atoms, 5×5×5 k-mesh, 11×11×11 k-mesh for the density of states): 11 s on 16 vCPUs (Intel Xeon)."]}}